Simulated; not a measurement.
{"formula": "BaLa2MnS5", "space_group": "I4/mcm", "property": "lattice thermal conductivity", "of": {"temperature_K": 600}, "method": {"name": "the phonons' Boltzmann equation with three-phonon, four-phonon and isotope scattering but none by spins, and wave-like tunnelling between branches, on forces from r²SCAN", "program": "The DFT code, phono3py 4.13 and FourPhonon 1.3, with our own scripts for the force constants", "known_error": "In our tests near 300 K, some in PBEsol, crystals that were too anharmonic for this method or had imaginary modes came out at 0.3 to 4 times the measured value."}, "notes": ["The forces are those of the antiferromagnetic state that was calculated, at 0 K. Heat that the spins carry is left out, and so is their scattering of phonons. That scattering would lower the lattice's part, above all where the spins are disordered. In our test at 300 K, MnF₂, MnO and MnTe, and NiO and Fe₂O₃ with a U, came out at 0.7 to 1.4 times their measured conductivities, but Cr₂O₃ at 3.4 times.", "An element's sites are numbered in the order in which the structure lists them.", "Wavevectors q are in the reciprocal axes of the conventional cell.", "The remaining notes are on the crystal's structure and ground state.", "r²SCAN can choose the wrong magnetic order, or give one to a crystal that really has none."], "caution": "Some of these results are doubtful; see the notes after them.", "values": {"conductivity_W_per_m_K": null}, "structure": {"cell": {"a": 8.023, "c": 13.817}, "sites": [["Ba", "4a", 0, 0, 0.25], ["La", "8h", 0.1627, 0.6627, 0], ["Mn", "4b", 0, 0.5, 0.25], ["S", "4c", 0, 0, 0], ["S", "16l", 0.1514, 0.6514, 0.3646]], "relaxed_in": "r²SCAN", "starting_structure": "a measured one from the Crystallography Open Database"}, "ground_state": {"method": "r²SCAN", "program": "dft", "energy_above_hull_meV_per_atom": 0, "magnetic_order": "antiferromagnetic"}, "notes_on_the_results": {"notes": ["The conductivity isn't settled, since at 600 K the calculated widths of its phonons are on average 8.0% of their frequencies, and we trust this perturbation theory only up to 8%. The fitted force constants give no imaginary phonon.", "The solution itself came to 0.76 W/(m K), as a mean over directions. That and the figures below may be far off, and count as no values. In our tests, crystals that were too anharmonic mostly came out at 0.4 to 0.9 times their measured conductivities, but CuI at 4 times. The force constants were fitted to the forces in 66 randomly displaced supercells, with Born charges found by perturbation theory with PBEsol+U, on the crystal as relaxed in that, with a U of 3.9 eV on Mn.", "By direction, the solution came to 0.78 W/(m K) in the plane of a and b, and 0.72 along c.", "The heat capacity is 1.65 MJ/(m³ K). In displacements as large as classical thermal motion's, the cubic forces are 25% of the harmonic ones. The strongest bonds set that figure, which says little of a loosely held atom. Over all the modes, most of which carry little heat, the phonons' widths are on average 8.0% of their frequencies. Four-phonon collisions make 17% of the scattering of those that carry the heat.", "Half of the heat is carried by phonons below 39 cm⁻¹, and nine tenths below 150, in a spectrum that reaches 395 and whose widest gap runs from 255 to 330. Half is carried by free paths of over 7.3 nm, in modes that hold 0.63% of the heat capacity. Half is carried by phonons that are faster than 2.3 km/s, and half by those that live longer than 3.0 ps. These medians follow whichever modes still carry the heat, so more scattering can raise them.", "By frequency, in steps of 25 cm⁻¹ from zero, the shares of the heat are 26, 39, 8, 9, 5, 3, 3, 1 and 1%, with 4% above 225. By branch, counted from the lowest at each wavevector, the first 6 carry 20, 25, 24, 1, 0 and 1%, and the other 48 together 29%.", "These are the 8 modes with the largest shares of the heat on this mesh of 490 wavevectors, each with its number of equivalent wavevectors, its frequency, speed and lifetime, and their joint share: branch 3 at q = (1/7, 0, 0), ×4, 27 cm⁻¹, 4.4 km/s, 10 ps, 6.2%; branch 2 at q = (1/7, 0, 0), ×4, 16 cm⁻¹, 2.7 km/s, 22 ps, 5.1%; branch 1 at q = (1/7, 0, 1/5), ×8, 19 cm⁻¹, 2.5 km/s, 14 ps, 4.2%; branch 3 at q = (1/7, 0, 1/5), ×8, 34 cm⁻¹, 4.2 km/s, 4.6 ps, 4.0%; branch 3 at q = (0, 0, 1/5), ×2, 22 cm⁻¹, 4.5 km/s, 17 ps, 3.9%; branch 2 at q = (1/7, 0, 1/5), ×8, 21 cm⁻¹, 2.6 km/s, 9.5 ps, 3.3%; branch 3 at q = (1/7, 1/7, 0), ×4, 39 cm⁻¹, 4.2 km/s, 5.1 ps, 2.4%; branch 3 at q = (1/7, 1/7, 1/5), ×8, 44 cm⁻¹, 4.0 km/s, 3.0 ps, 2.2%. The modes nearest Γ also stand for the longer waves that the mesh misses, so their shares, and those of the lowest frequencies, depend on the mesh. The four-phonon rates are sampled at random, so the lifetime and share of a mode that is scattered mostly that way can be far off.", "It would be 15% higher without four-phonon scattering, the same with one isotope of each element, and the same by relaxation times. Tunnelling between modes gives 37% of it, or 0.28 W/(m K), which is left out of the shares of the heat above. Our own correction for the longest sound waves, which phono3py's mesh samples poorly, gives 9% of the conductivity. In grains of 100 nm, whose walls scatter every phonon, it is 0.69 W/(m K), or 91% as much. Of the heat in those grains, tunnelling aside, half is carried below 44 cm⁻¹ and nine tenths below 160, and the lowest three branches carry 64%. With the bulk crystal's tunnelling, the conductivity within such a grain is 0.71 W/(m K) along a, 0.71 along b and 0.65 along c. Tunnelling isn't calculated again for the mean values without four-phonon scattering, with one isotope of each element and in grains, but is held at 0.28 W/(m K).", "By the fitted force constants, the lowest optical mode at Γ is 58 cm⁻¹, moving the atoms mostly along c, with 92% of its kinetic energy on Ba; and the lowest mode of the waves that double the cell, at the zone-boundary point q = (0, 0, 1), is 46 cm⁻¹, moving the atoms mostly perpendicular to c, with 63% of its kinetic energy on La and 21% on S (17% on S2).", "At 600 K its phonons are strongly damped. Heat then also shifts their frequencies, which is left out, and can change the value by a third or more.", "A separate calculation of its harmonic spectrum, by frozen waves, found no imaginary mode at its own wavevectors.", "The remaining notes are on the crystal's structure and ground state.", "Without a U, the gap in r²SCAN of a compound with moments on an open d shell can be several times too narrow."]}, "run_times": {"this_property": ["Drawing of randomly displaced supercells: 2 s on 4 vCPUs (AMD EPYC).", "r²SCAN single point, 70 runs (spin-polarised): from 18 s (54 atoms, 4 k-points) to 2.5 min (90 atoms, 12 k-points) on 16 vCPUs (AMD EPYC), summing to 54 min.", "PBEsol+U single point, 2 runs (18 atoms, spin-polarised): 24 s (3×3×3 k-mesh) and 42 s (5×5×5 k-mesh) on 4 vCPUs (AMD EPYC).", "PBEsol+U relaxation (18 atoms, 3×3×3 k-mesh, spin-polarised, 6 steps): 34 s on 4 vCPUs (AMD EPYC).", "PBEsol+U single point with band energies, 3 runs (18 atoms, 5×5×5 k-mesh, spin-polarised): from 23 s (bands at 13 k-points) to 31 s (bands at 41 k-points) on 16 vCPUs (AMD EPYC), summing to 84 s.", "PBEsol+U DFPT permittivity and Born charges with their ground state (18 atoms, 75 k-points, 144-point k-mesh for the field's response in a reduced basis, spin-polarised): 8.2 min on 16 vCPUs (AMD EPYC).", "phono3py and FourPhonon, phonon Boltzmann transport with three-phonon scattering and randomly sampled four-phonon processes, after a fit of force constants to given forces (18 atoms, 490 three-phonon q-points): 3.6 min on 16 vCPUs (AMD EPYC).", "Together these used 18 vCPU-hours."]}}